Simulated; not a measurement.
{"formula": "TaW", "space_group": "Fd-3m", "property": "phonon-limited electrical resistivity", "method": {"name": "Harmonic phonons and their coupling to the electrons by linear response in r²SCAN, without spin–orbit coupling, and then the Boltzmann equation, whose result our own script scales to the converged plasma energy", "program": "dft", "known_error": "In our tests it gave 0.35 to 1.6 times the measured resistivities of 37 compounds, and typically 0.85 times."}, "notes": ["The resistivity is the ordered model's. Scattering by disorder is left out, and can far outweigh the phonons', so the disordered alloy's may be many times higher.", "The mesh of phonons stands for a supercell 14 Å wide. The electrons' smearing of 0.4 eV, with which the phonons were calculated, can hide a weak charge-density wave.", "The wire is a square one along an edge of the cubic cell, whose walls scatter every electron diffusely. Wires in other directions may differ: in our two tests on cubic metals, they gave up to 7% more in NiAl, and about twice as much in ReO₃.", "Spin–orbit coupling is left out, which may matter with Ta and W.", "In our tests on 20 superconductors, λ in r²SCAN was typically 1.5 times the value inferred from experiment."], "caution": "Some of these results are doubtful; see the notes after them.", "values": {"resistivity_300K_microohm_cm": 7.1, "resistivity_rise_300K_percent_per_K": 0.36, "resistivity_77K_microohm_cm": 1.1, "resistivity_of_8nm_wire_along_best_of_three_axes_300K_microohm_cm": 16, "current_weighted_mean_free_path_300K_nm": 10, "drude_lifetime_300K_fs": 11, "electronic_thermal_conductivity_by_wiedemann_franz_300K_W_per_m_K": 100, "plasma_energy_eV": 7.9, "root_mean_square_fermi_speed_1e6_m_per_s": 0.74, "states_of_both_spins_at_fermi_level_per_eV_per_atom": 0.72, "electron_phonon_coupling_lambda": 0.4, "transport_electron_phonon_coupling": 0.39, "phonon_energy_below_which_half_of_the_transport_coupling_lies_meV": 18, "phonon_energy_below_which_half_of_the_resistivity_at_77K_lies_meV": 18}, "structure": {"origin_choice": 2, "cell": {"a": 6.449}, "sites": [["Ta", "8a", 0.125, 0.125, 0.125], ["W", "8b", 0.375, 0.375, 0.375]], "relaxed_in": "r²SCAN", "starting_structure": "an ordered model of a disordered alloy, made by putting other elements into a structure from the Materials Project or the Crystallography Open Database and relaxing it with the learned potential PET-OMat"}, "ground_state": {"method": "r²SCAN", "program": "dft", "energy_above_hull_meV_per_atom": 39, "magnetic_order": "none"}, "notes_on_the_results": {"notes": ["In μΩ cm, the resistivity is 1207 times the transport coupling, λ_tr, over the square of the plasma energy in eV, times 0.96 for how fully 300 K excites the phonons, and times 0.97 for the rest: the current favours the states that scatter least, and the bands change within kT of the Fermi level. The rise with temperature and the value at 77 K are by Ziman's formula, which at 77 K lay 10 to 80% above the full Boltzmann equation in our tests.", "The mean free path isn't scaled to the converged plasma energy, and its convergence with the mesh for the Fermi surface wasn't checked. With an eighth of the points on the mesh for the Fermi surface, the resistivity comes out 3% higher, and the wire's differs by 2%. The full mesh's density of states is within 3% of the converged one. The phonons' own mesh wasn't refined. The phonons were calculated directly at none of the wavevectors that would double the primitive cell, so an instability there could be missed.", "The remaining notes are on the crystal's structure and ground state.", "The crystal lies 39 meV per atom above another structure of this formula, one from OQMD in space group Imma."]}, "run_times": {"this_property": ["r²SCAN single point (4 atoms, 5×5×5 k-mesh): 3 s on 4 vCPUs (AMD EPYC).", "r²SCAN relaxation, 2 runs (4 atoms, 4 steps): 5 s (8×8×8 k-mesh) and 8 s (15×15×15 k-mesh) on 4 vCPUs (AMD EPYC).", "r²SCAN DFPT electron–phonon coupling with its ground state, Boltzmann resistivity and Eliashberg equations (4 atoms, 9×9×9 k-mesh, 3×3×3 q-mesh, 22×22×22 fine k- and q-mesh): 9.2 min on 16 vCPUs (AMD EPYC).", "Together these used 2.5 vCPU-hours."]}}